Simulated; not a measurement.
{"property": "core-level binding energies and their shifts (XPS)", "surface": "bare TiN(100)", "species": "N2O (nitrous oxide), adsorbed whole. 2 of its N are each bonded to 1 Ti of the surface; its O is bonded to 1 Ti of the surface.", "structure_from": "r²SCAN+rVV10 in our DFT code relaxed it, after a search with a learned potential. It's the lowest structure found in which the adsorbate stays whole, but the search also met a lower product of a reaction. In that functional it lies at -1.26 eV from the clean slab and the free adsorbate.", "series": ["Core levels after adsorption of oxidants on bare TiN(100), changing the oxidant", "Core levels after adsorption of N2O on the metals, nitrides and oxides that meet in selective deposition, changing the surface"], "slab": "The slab was cut from the bulk crystal, with 4 atomic layers. The lowest 2 are held at the bulk's places. Here its cell has 52 Ti, 54 N and O in all, on 1.16 nm², which makes 0.86 of the added species per nm².", "definition": "A binding energy is the energy that takes one electron out of that atom's core shell, with the other electrons relaxed and the nuclei held, as in the main line of an X-ray photoelectron spectrum (XPS). It counts from the Fermi level. For a shift from a gas, the clean face's work function is added. A shift is this line less the other, so that a positive one is a higher binding energy. Its initial-state part is the change in the depth of the shell's Kohn–Sham level without a hole, and its final-state part is the rest, which is negative where the hole is better screened. Satellites, multiplets and vibrations are left out.", "method": "Plane-wave PAW DFT in VASP 6.6.1, in r²SCAN, RPBE and PBEsol, all on that one structure, with a cutoff of 450 eV, real-space projectors, Gaussian smearing of 0.15 eV, a Γ-centred 3×3 mesh, and the Coulomb kernel cut off across the vacuum. The PAW files are Ti_sv, N_GW and O. Each energy is the difference of two self-consistent total energies, with and without the hole (ΔSCF). The hole is spherical and has no spin, and the rest of the core is frozen. The runs have no spin. The electron goes to the Fermi level. Our own classical correction, for a charge and its mirror image with the calculated dipole, takes out the repulsion of the hole's periodic images. Charges are Bader's, from critic2, and count the hole's own. They're only a rough guide to a shift, since a hole makes its atom's basin swell, and the border between two atoms of one element moves easily. So a species' gain of Bader electrons overstates what the hole draws from the slab, most of all where its atom is bonded to the surface. A bond here is a distance within about 0.4 Å of the sum of two covalent radii.", "scale": "The calculation gives only differences, so each functional is made to match one measured line of each element, which no shift depends on: O 1s at 539.9 eV in H2O gas (as given by Ozaki et al., 2016); N 1s at 405.52 eV in NH3 gas (as given by Jana and Herbert, 2023); Ti 2p3/2 at 453.8 eV from the Fermi level in titanium (as given by the X-Ray Data Booklet).", "known_errors": "Our lab check was on faces of metals, clean and with atoms or small molecules. r²SCAN missed 19 measured shifts of the substrate's own top atoms by 0.07 eV on average, or 20% of their mean size (RPBE by 0.06 eV and PBEsol by 0.06 eV), and by 0.1 at most, and had the right sign in 15 of the 15 of 0.2 eV or more. It missed 34 binding energies by 0.20 eV on average, or 0.05% (RPBE by 0.26 eV and PBEsol by 0.27 eV), and by 0.7 at most. In a change of those from one species or surface to another it missed by 0.29 eV, or 23% of the changes' mean size. That met our own marks. It had no case like this one, with such a species on this sort of substrate, so these values' errors may be larger. The scale of Ti is set in a metallic crystal, and carries over to other materials less well. On such scales r²SCAN's binding energies of gases were off from measurements by -0.1 to +0.1 eV for Sn, -1.2 to -0.3 eV for Ti, -1.1 to -0.3 eV for Cr, +0.3 to +0.4 eV for Fe and +0.2 to +0.9 eV for Co (at most 0.3%), and no other element was tested. A distance between such a line and another element's has that error too, and shifts between like compounds should be surer. On the molecules by which we chose the PAW files, r²SCAN's shifts differed on average from those of all-electron PySCF, whose whole core relaxes, by 0.03 eV for O (2%; 8 molecules; 0.05 eV in the final-state part alone), 0.04 eV for N (1%; 8 molecules; 0.02 eV in the final-state part alone) and 0.09 eV for Ti (3%; 3 molecules; 0.10 eV in the final-state part alone). In tests on Al, Cu or Ru, a line moved by 0.02 eV on average and 0.07 at most with the holes twice as far apart, at the same coverage (6 holes, in PBEsol); by 0.01 eV on average and 0.02 at most with a finer k-mesh (6 holes, in PBEsol); by 0.04 eV on average and 0.14 at most with a cutoff of 600 eV and exact projectors (6 holes, in r²SCAN). At the top of a tall species the holes' distance moved one by 0.11 eV. No thicker slab of a metal was tested. No shift of a surface species from a free molecule was checked against measurements, and such a one also has the error of the face's vacuum level. The lines are for this coverage, and include the field of the species in the other cells. In three PBEsol tests outside metals, a quarter of the coverage moved a line by 0.14 to 0.37 eV, or 14 to 27% of the species' change to the vacuum level. A line also depends on its structure: bonds 0.02 Å shorter moved one molecule's Hf 4f by 0.22 eV.", "substrate": {"about": "Its own lines are of a hole in a supercell of 128 atoms of the bulk crystal, at the slab's calculated lattice. The scales' crystals have lattices of their own, so even a pure metal's line can differ a little from the one that sets its scale.", "binding_energy_eV": {"Ti 2p3/2": {"r²SCAN": 454.73, "RPBE": 454.75, "PBEsol": 454.76}, "N 1s": {"r²SCAN": 397.22, "RPBE": 397.22, "PBEsol": 397.43}}, "clean_face's_work_function_eV": {"r²SCAN": 2.71, "RPBE": 2.63, "PBEsol": 2.91}, "work_function_with_the_species_in_r²SCAN_eV": 3.76}, "lines": [{"line": "O 1s", "atom": "O1", "which_is": "O in N2O, bonded to N, and to Ti of the surface", "atoms_like_it_with_itself": 1, "bond_lengths_ang": {"N": [1.32], "surface Ti": [2.14]}, "height_over_the_clean_face's_outermost_heavy_atom_ang": 2.1, "binding_energy_eV": {"r²SCAN": 531.51, "RPBE": 531.44, "PBEsol": 531.57}, "shifts": [{"from": "free N2O's O bonded to N", "eV": {"r²SCAN": -7.59, "RPBE": -7.58, "PBEsol": -7.35}, "initial-state_part_in_r²SCAN_eV": -3.24, "final-state_part_in_r²SCAN_eV": -4.35}], "in_r²SCAN": {"bader_charge_without_and_with_the_hole_e": [-0.67, -0.45], "species'_gain_of_bader_electrons_with_the_hole": 0.64, "correction_for_the_hole's_images_already_included_eV": -0.02}}, {"line": "N 1s", "atom": "N2", "which_is": "N in N2O, bonded to N and O, and to Ti of the surface", "atoms_like_it_with_itself": 1, "bond_lengths_ang": {"N": [1.2], "O": [1.32], "surface Ti": [1.94]}, "height_over_the_clean_face's_outermost_heavy_atom_ang": 1.8, "binding_energy_eV": {"r²SCAN": 401.21, "RPBE": 401.04, "PBEsol": 401.21}, "shifts": [{"from": "the substrate's own line", "eV": {"r²SCAN": 3.99, "RPBE": 3.83, "PBEsol": 3.78}, "initial-state_part_in_r²SCAN_eV": 3.33, "final-state_part_in_r²SCAN_eV": 0.66}, {"from": "free N2O's N bonded to N and O", "eV": {"r²SCAN": -8.68, "RPBE": -8.52, "PBEsol": -8.27}, "initial-state_part_in_r²SCAN_eV": -3.75, "final-state_part_in_r²SCAN_eV": -4.93}], "in_r²SCAN": {"bader_charge_without_and_with_the_hole_e": [-0.11, -0.52], "species'_gain_of_bader_electrons_with_the_hole": 0.91, "correction_for_the_hole's_images_already_included_eV": 0.0}}, {"line": "N 1s", "atom": "N3", "which_is": "N in N2O, bonded to N, and to Ti of the surface", "atoms_like_it_with_itself": 1, "bond_lengths_ang": {"N": [1.2], "surface Ti": [2.25]}, "height_over_the_clean_face's_outermost_heavy_atom_ang": 2.4, "binding_energy_eV": {"r²SCAN": 397.71, "RPBE": 397.61, "PBEsol": 397.76}, "shifts": [{"from": "the substrate's own line", "eV": {"r²SCAN": 0.49, "RPBE": 0.4, "PBEsol": 0.33}, "initial-state_part_in_r²SCAN_eV": 0.41, "final-state_part_in_r²SCAN_eV": 0.08}, {"from": "free N2O's N bonded to N", "eV": {"r²SCAN": -8.1, "RPBE": -8.03, "PBEsol": -7.8}, "initial-state_part_in_r²SCAN_eV": -2.97, "final-state_part_in_r²SCAN_eV": -5.13}], "in_r²SCAN": {"bader_charge_without_and_with_the_hole_e": [-0.27, -0.69], "species'_gain_of_bader_electrons_with_the_hole": 0.87, "correction_for_the_hole's_images_already_included_eV": 0.0}}, {"line": "Ti 2p3/2", "atom": "Ti4", "which_is": "surface Ti bonded to 5 N, and to 2 N of the species", "atoms_like_it_with_itself": 1, "bond_lengths_ang": {"N": [2.16, 2.16, 2.16, 2.16, 2.3], "species N": [1.94, 2.25]}, "height_over_the_clean_face's_outermost_heavy_atom_ang": 0.2, "binding_energy_eV": {"r²SCAN": 455.08, "RPBE": 455.02, "PBEsol": 454.99}, "shifts": [{"from": "the substrate's own line", "eV": {"r²SCAN": 0.35, "RPBE": 0.26, "PBEsol": 0.23}, "initial-state_part_in_r²SCAN_eV": 0.23, "final-state_part_in_r²SCAN_eV": 0.12}], "in_r²SCAN": {"bader_charge_without_and_with_the_hole_e": [1.9, 1.54], "correction_for_the_hole's_images_already_included_eV": 0.0}}, {"line": "Ti 2p3/2", "atom": "Ti5", "which_is": "surface Ti bonded to 5 N, and to O of the species", "atoms_like_it_with_itself": 1, "bond_lengths_ang": {"N": [2.08, 2.08, 2.12, 2.2, 2.2], "species O": [2.14]}, "height_over_the_clean_face's_outermost_heavy_atom_ang": 0.0, "binding_energy_eV": {"r²SCAN": 455.13, "RPBE": 455.09, "PBEsol": 455.09}, "shifts": [{"from": "the substrate's own line", "eV": {"r²SCAN": 0.41, "RPBE": 0.34, "PBEsol": 0.33}, "initial-state_part_in_r²SCAN_eV": 0.55, "final-state_part_in_r²SCAN_eV": -0.14}], "in_r²SCAN": {"bader_charge_without_and_with_the_hole_e": [1.94, 1.55], "correction_for_the_hole's_images_already_included_eV": 0.0}}], "agreement_of_the_functionals": {"shifts_whose_sign_they_agree_on": 7, "shifts_whose_sign_they_disagree_on": 0, "their_mean_span": "0.22 eV, or 5% of the shifts' mean size"}, "clean_face's_top_atoms'_binding_energies_in_r²SCAN_eV": ["N bonded to 5 Ti, 0.0 Å deep: 396.83", "Ti bonded to 5 N, 0.2 Å deep: 454.80", "N bonded to 6 Ti, 2.2 Å deep: 397.44", "Ti bonded to 6 N, 2.2 Å deep: 454.55"], "structure": {"about": "In Å, with z along the outward normal. The atoms with lines are numbered, and the rest of the species and the slab's nearest atoms follow.", "cell_ang": [[10.77, 0.0, 0.0], [0.0, 10.77, 0.0], [0.0, 0.0, 19.0]], "atoms": ["O1 0.00 0.00 0.00", "N2 1.08 -0.72 -0.26", "N3 1.93 -1.28 0.37", "Ti4 1.98 -1.32 -1.87", "Ti5 -0.51 0.34 -2.06", "N -2.54 -0.11 -2.06", "N -0.88 2.39 -2.07", "N -0.47 0.31 -4.18", "N 4.09 -0.91 -2.10", "N -0.10 -1.82 -2.19", "N 1.64 0.79 -2.19", "N 2.42 -3.42 -2.09", "N 2.02 -1.34 -4.18", "Ti -2.96 1.97 -2.21", "Ti -0.88 2.37 -4.22", "Ti -2.52 -0.10 -4.22", "Ti 1.19 2.81 -2.23", "Ti -2.14 -2.18 -2.23", "Ti 3.69 1.15 -2.23", "Ti 4.49 -2.99 -2.21", "Ti 0.35 -3.85 -2.23", "Ti -0.03 -1.74 -4.24", "Ti 1.59 0.70 -4.23", "Ti 2.42 -3.38 -4.23", "Ti 4.05 -0.93 -4.23"]}, "run_times": ["the ground state of a slab in VASP, in PBEsol and then RPBE and then r²SCAN (107 atoms): 4,257 s on 16 vCPUs (AMD EPYC).", "a core hole of a slab in VASP, in PBEsol and then RPBE and then r²SCAN, 5 runs (107 atoms): 2,126 to 7,251 s each on 16 vCPUs (AMD EPYC)."]}